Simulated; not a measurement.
{"formula": "K2Mg(H2P2O7)2·2H2O", "space_group": "P-1", "property": "Bader charges", "method": {"name": "r²SCAN, with Bader's analysis of the density", "program": "our DFT code", "known_error": "In our tests on over 100 crystals, our DFT code's and VASP's mean charges of an element differed by 0.01 e in the median, and by about 0.3 e at most, in perchlorates, where our DFT code's match a calculation with all the electrons."}, "notes": ["Sites are numbered by element in the order of the structure's list, and are given only where an element's atoms differ by 0.05 e or more.", "A Bader charge is not an oxidation state: in a salt it's usually smaller, and in an alloy it also counts how the atoms share the space.", "Our own script averages the atoms' charges, and gives any maximum of the density on a bond between two like atoms of a non-metal or metalloid to those atoms.", "The remaining notes are on the crystal's structure and ground state.", "The gap in r²SCAN is typically 20 to 30% too narrow, by our tests."], "structure": {"cell": {"a": 6.829, "b": 7.374, "c": 7.58, "alpha": 80.6, "beta": 72.13, "gamma": 82.76}, "sites": [["K", "2i", 0.3832, 0.7593, 0.2063], ["Mg", "1a", 0, 0, 0], ["H", "2i", 0.118, 0.3119, 0.782], ["H", "2i", 0.1298, 0.1748, 0.6406], ["H", "2i", 0.2552, 0.4499, 0.0288], ["H", "2i", 0.4463, 0.2259, 0.4248], ["P", "2i", 0.1772, 0.2237, 0.2532], ["P", "2i", 0.2514, 0.6845, 0.7413], ["O", "2i", 0.056, 0.2047, 0.7668], ["O", "2i", 0.0642, 0.7269, 0.6483], ["O", "2i", 0.2005, 0.1032, 0.1053], ["O", "2i", 0.2372, 0.8215, 0.8712], ["O", "2i", 0.2477, 0.4852, 0.83], ["O", "2i", 0.2644, 0.1432, 0.4108], ["O", "2i", 0.2707, 0.4125, 0.1609], ["O", "2i", 0.4365, 0.7101, 0.5601]], "relaxed_in": "r²SCAN", "starting_structure": "a measured one from the Crystallography Open Database"}, "values": {"mean_charges_e": {"K": 0.91, "Mg": 1.78, "H": 0.65, "P": 3.87, "O": -1.52}, "charges_of_unlike_sites_e": {"O1": -1.31, "O2": -1.61, "O3": -1.6, "O4": -1.59, "O5": -1.54, "O6": -1.53, "O7": -1.49, "O8": -1.49}, "mean_basin_volumes_Å3": {"K": 20.9, "Mg": 4.6, "H": 1.5, "P": 2.9, "O": 17.4}}, "ground_state": {"method": "r²SCAN", "program": "our DFT code", "energy_above_hull_meV_per_atom": 0, "magnetic_order": "none"}, "notes_on_the_results": {"notes": ["The basins leave out 2% of the cell, where the density is under 0.001 electrons per bohr³."]}, "run_times": {"this_property": ["Our DFT code, r²SCAN single point with Bader charges (31 atoms, 120 k-points): 18 s on 16 vCPUs (AMD EPYC)."]}}